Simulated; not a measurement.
{"formula": "Ca3TeO6", "space_group": "P2_1/c", "property": "relaxed structure and formation energy", "method": {"name": "r²SCAN", "program": "dft", "known_error": "On oxides and halides in our tests, it missed measured formation enthalpies by 0.07 eV per atom and volumes by 1% on average. Its competing phases and elements may have used any of our builds. Put on one zero, their energies agreed within 0.13 meV per atom in nine of ten, but about one magnetic run in fifty ended in another state."}, "notes": ["A learned potential took the relaxation's first steps, and DFT finished it. No distortion of lower symmetry was looked for, except any that an order of spins or orbitals brings, so the crystal may be unstable against one.", "The values with spin–orbit coupling rest on a further run, with no atom moved. All the others leave it out.", "The hull is built from a list of measured and predicted phases of these elements, in the same method. Most of those were relaxed by a learned potential and then loosely by DFT, which in a few left the potential's cell as it was.", "A label such as Ca1 counts that element's sites, in the structure's order.", "The formation energy is relative to fcc Ca, trigonal Te and O₂ molecules.", "The gap in r²SCAN is typically 20 to 30% too narrow, by our tests."], "caution": "Some of these results are doubtful; see the notes after them.", "values": {"formation_energy_eV_per_atom": -2.618, "energy_above_hull_meV_per_atom": 0, "cohesive_energy_eV_per_atom": 5.17, "band_gap_eV": 4.35, "gap_is_direct": false, "least_direct_gap_eV": 4.61, "density_g_per_cm3": 4.4, "volume_Å3_per_atom": 12.98, "magnetic_order": "none", "formation_energy_with_spin_orbit_eV_per_atom": -2.611, "band_gap_with_spin_orbit_eV": 4.35, "least_direct_gap_with_spin_orbit_eV": 4.62, "dimensions_of_bonding": 3, "is_polar": false, "nearest_neighbours_Å": {"Te–O": 1.92, "Ca–O": 2.26}, "neighbours": {"Ca1": "6 O (2 at 2.26 and 4 at 2.32 Å) [CaO₆ octahedron, angles 85 to 95°]", "Ca2": "8 O at 2.34 to 2.98 Å [1 more O at 3.39 Å]", "Te": "6 O (2 at 1.92, 2 at 1.93 and 2 at 1.94 Å) [TeO₆ octahedron]", "O1": "1 Te at 1.92 Å and 4 Ca (2 at 2.26 to 2.36 and 2 at 2.70 to 2.79 Å)", "O2": "1 Te at 1.94 Å and 4 Ca (3 at 2.32 to 2.58 and 1 at 2.98 Å)", "O3": "1 Te at 1.93 Å and 3 Ca (1 at 2.32, 1 at 2.34 and 1 at 2.40 Å)"}, "shortest_distances_of_other_pairs_Å": {"Ca–Ca": 3.25, "Ca–Te": 3.3}, "lowest_mixture_of_other_formulas": [{"formula": "Ca2TeO5", "space_group": "P2_1/c", "share_of_atoms": 0.8, "formation_energy_eV_per_atom": -2.377, "structure_is_by_analogy": true}, {"formula": "CaO", "space_group": "Fm-3m", "share_of_atoms": 0.2, "formation_energy_eV_per_atom": -3.219, "structure_is_from": "the Materials Project"}], "energy_above_that_mixture_meV_per_atom": -72}, "structure": {"cell": {"a": 5.566, "b": 5.812, "c": 9.742, "beta": 124.55}, "sites": [["Ca", "2a", 0, 0, 0], ["Ca", "4e", 0.2288, 0.0549, 0.745], ["Te", "2d", 0.5, 0, 0.5], ["O", "4e", 0.1689, 0.1784, 0.4505], ["O", "4e", 0.26, 0.7258, 0.43], ["O", "4e", 0.3885, 0.0542, 0.2752]], "relaxed_in": "r²SCAN", "before_relaxation": {"source": "a calculated one from the Materials Project", "space_group": "P2_1/c", "cell": {"a": 5.574, "b": 5.82, "c": 9.745, "beta": 124.54}, "sites": [["Ca", "2a", 0, 0, 0], ["Ca", "4e", 0.2284, 0.0549, 0.7448], ["Te", "2d", 0.5, 0, 0.5], ["O", "4e", 0.1709, 0.1787, 0.4513], ["O", "4e", 0.2596, 0.727, 0.4298], ["O", "4e", 0.3882, 0.0542, 0.2757]]}}, "notes_on_the_results": {"notes": ["Through its 6 O, Ca1 shares faces with 2 Ca, edges with 4 Ca, and corners with 2 Ca (Ca–O–Ca 109°) and 6 Te. Through its 8 O, Ca2 shares faces with 1 Ca and 1 Te, edges with 6 Ca and 2 Te, and corners with 7 Ca and 1 Te. Through its 6 O, Te shares faces with 2 Ca, edges with 4 Ca, and corners with 8 Ca.", "Another structure of this formula, one built by analogy with a form of Mg₃TeO₆, in space group R-3, lies 2 meV per atom below the crystal, which counts as a tie, and its volume is about 8% larger.", "The relaxed crystal is itself among the listed phases, one from the Materials Project, and the Materials Project or the COD lists a sample in its space group.", "No moments survive from a start with parallel spins.", "The band gap is indirect, from the zone-boundary point k = (0.5, 0, 0) to Γ. The least direct gap lies at Γ. Here k is in the reciprocal axes of the conventional cell."]}, "run_times": {"relaxation_and_ground_state": ["r²SCAN single point, 2 runs (20 atoms): 11 s (24 k-points) and 13 s (36 k-points, spin-polarised) on 4 vCPUs (AMD EPYC).", "r²SCAN single point (20 atoms, 150 k-points): 7 s on 16 vCPUs (AMD EPYC).", "r²SCAN relaxation (20 atoms, 36 k-points, 5 steps): 6 s on 16 vCPUs (AMD EPYC).", "r²SCAN single point with band energies, 2 runs (20 atoms, 36 k-points): 10 s (bands at 40 k-points) and 13 s (bands at 97 k-points) on 16 vCPUs (AMD EPYC).", "r²SCAN+SOC single point with band energies (20 atoms, 24 k-points, bands at 13 k-points): 13 s on 16 vCPUs (AMD EPYC).", "Together these used 15 vCPU-minutes."]}}